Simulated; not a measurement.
{"formula": "SrCa2LaAu4", "space_group": "R-3m", "property": "surface energy and work function", "of": {"face": "(1 0 -1 1)", "termination": "half a plane of Sr, with Au at 0.57 Å beneath it as cut"}, "method": {"name": "r²SCAN on a slab", "program": "dft", "known_error": "In our r²SCAN tests, work functions were 0.2 eV too low on average and up to 0.7 (37 faces of 16 crystals), and five elements' mean surface energies within 21% of measurement; compounds' are untested."}, "notes": ["The surface stress is rough: in our test on one face of a metal, it went from 0.8 to 1.9 N/m with the mesh and the thickness.", "The cut leaves half of one plane on each side, and a face that ends in a whole plane can have very different values.", "The cut breaks 13.2 Ca–Au (3.17 to 3.25 Å), 8.8 Sr–Au (3.24 to 3.31 Å), 6.6 Sr–Ca (3.68 Å), 4.4 Au–Au (3.60 Å), 4.4 Ca–La (3.73 Å) and 4.4 La–Au (3.18 Å) bonds per nm², for the two new faces together.", "The slab is bare and stoichiometric. A learned potential (PET-OMat) chose its cut and starting positions, from which r²SCAN relaxed it. A reconstruction may have been missed, and no other thickness was tried.", "The values leave out spin–orbit coupling."], "values": {"surface_energy_J_per_m2": 0.8, "work_function_eV": 2.92, "tensile_surface_stress_averaged_over_directions_N_per_m": 0.5, "outer_atoms_move_out_from_slab_middle_A": {"Sr": 0.1}}, "structure": {"cell": {"a": 5.237, "c": 25.698}, "sites": [["Sr", "3a", 0, 0, 0], ["Ca", "6c", 0, 0, 0.2515], ["La", "3b", 0, 0, 0.5], ["Au", "6c", 0, 0, 0.1287], ["Au", "6c", 0, 0, 0.3787]], "relaxed_in": "r²SCAN", "starting_structure": "a calculated one from the Alexandria database", "slab": {"atoms": 48, "thickness_A": 13.4, "surface_cell": {"a": 5.24, "b": 17.4, "gamma": 90.0}}}, "ground_state": {"method": "r²SCAN", "program": "dft", "energy_above_hull_meV_per_atom": 38, "magnetic_order": "none"}, "notes_on_the_results": {"notes": ["Another cut of this face gives 0.81 J/m², as the mean of its two sides."]}, "run_times": {"this_property": ["The learned potential PET-OMat, first guess at the structure, which DFT may not use (8 atoms): 7 s on 4 vCPUs (Intel Xeon).", "The learned potential PET-OMat, screening and relaxations of candidate slabs, 3 runs (at most 112 atoms): from 33 s (1 face) to 3.3 min (15 faces) on 16 vCPUs, summing to 4.8 min.", "r²SCAN relaxation in a fixed cell, 7 runs (cell with vacuum): from 35 s (16 atoms, 49 k-points, 4 steps) to 1.8 min (48 atoms, 21 k-points, 6 steps) on 16 vCPUs, summing to 7.4 min.", "r²SCAN single point, 12 runs: from 18 s (8 atoms, 968 k-points) to 2.5 min (16 atoms, 660 k-points) on 16 vCPUs, summing to 13 min.", "Together these used 6.6 vCPU-hours.", "These runs were for 7 cuts of its faces together."]}}